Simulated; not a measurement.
{"series": "Permittivity and gap: rutile TiO₂ with 1 Mg for Ti and 2 M for Ti in 8 formula units, in the lowest arrangement found, stress-free", "what_changes": "M", "about": "These values are gathered from the members' own records, and the series may have further members that aren't given here. A pair of members is compared in the methods that have both. The methods disagree on it if two put it in opposite orders, each by more than any stated margin, and it's otherwise too close to tell if one is within that margin. Signs are counted likewise. A percentage is null where the mean size is within the margin. Agreement between methods doesn't show that they're right.", "quantities": [{"quantity": "1000 over the mean static permittivity", "methods_and_checks": ["DFT in VASP at 0 K, in small ordered cells, from structures that the learned potential PET-MAD proposed. Each functional has its own relaxations. A ferroelectric cell's permittivity is that of one frozen domain. So a dopant or strain that makes it more polar can lower it here, and yet raise it at room temperature, by bringing the Curie point nearer. No such permittivity has a check against measurements. Of the checks against measurements that bear on such cells, r²SCAN+rVV10 passed 1 and missed 3, as the members' records say. It missed the check of changes with doping and alloying. A doped cell is one arrangement in one shape of cell, either of which can decide the sign of a change. Undoped rutile TiO₂ is much too soft here. Its permittivity in r²SCAN+rVV10 is about 270 along a and 440 along c, against a measured 90 and 167 at room temperature, and 115 and 251 at 4 K (Samara and Peercy). So it probably turns polar too readily with strain or dopants. In PBEsol even the stress-free crystal distorts, by its vibration at (½, ½, ¼), which the real one doesn't."], "members": [{"member": "Sb", "note": "As the cell repeats, its added Sb and Mg atoms form an endless network of sites under 4.7 Å apart. By formal charges, its ions' shifts give a polarisation in µC/cm² of 4.9 in r²SCAN+rVV10, 5.3 in PBEsol and 5 in the LDA. In PBEsol a direction is too flat to resolve, so the value may be as low as 0. Its own record lists a doubt.", "r²SCAN+rVV10": 11.0, "PBEsol": 0.8, "LDA": 12.7}, {"member": "Ta", "note": "As the cell repeats, its added Ta and Mg atoms form an endless network of sites under 4.7 Å apart. By formal charges, its ions' shifts give a polarisation in µC/cm² of 5.9 in r²SCAN+rVV10, 9.2 in PBEsol and 3 in the LDA. Its own record lists a doubt.", "r²SCAN+rVV10": 7.4, "PBEsol": 6.7, "LDA": 4.2}], "agreement": {"margin": 0.3, "all methods": {"on_each_member's_sign": {"agree": 2, "disagree": 0}, "on_each_pair's_order": {"agree": 0, "disagree": 1}}, "PBEsol against r²SCAN+rVV10": {"on_each_member's_sign": {"agree": 2, "disagree": 0}, "on_each_pair's_order": {"agree": 0, "disagree": 1}, "mean_difference": -5.45, "mean_absolute_difference_as_percent_of_the_mean_size": 59.2, "mean_absolute_difference_in_changes_between_members_as_percent_of_their_mean_size": 263.9}, "LDA against r²SCAN+rVV10": {"on_each_member's_sign": {"agree": 2, "disagree": 0}, "on_each_pair's_order": {"agree": 1, "disagree": 0}, "mean_difference": -0.75, "mean_absolute_difference_as_percent_of_the_mean_size": 26.6, "mean_absolute_difference_in_changes_between_members_as_percent_of_their_mean_size": 136.1}}}, {"quantity": "the permittivity between fields of ±1 MV/cm along the most polarisable axis", "methods_and_checks": ["DFT in VASP at 0 K, in small ordered cells, from structures that the learned potential PET-MAD proposed. Each functional has its own relaxations. Of the checks against measurements that bear on such cells, r²SCAN+rVV10 passed none and missed 1, as the members' records say. A doped cell is one arrangement in one shape of cell, either of which can decide the sign of a change."], "members": [{"member": "Sb", "note": "As the cell repeats, its added Sb and Mg atoms form an endless network of sites under 4.7 Å apart. Its own record lists a doubt.", "r²SCAN+rVV10": 89.6, "PBEsol": 116.0, "LDA": 83.0}, {"member": "Ta", "note": "As the cell repeats, its added Ta and Mg atoms form an endless network of sites under 4.7 Å apart. Its own record lists a doubt.", "r²SCAN+rVV10": 136.0, "PBEsol": 175.0, "LDA": 130.0}], "agreement": {"margin": 3.9, "all methods": {"on_each_member's_sign": {"agree": 2, "disagree": 0}, "on_each_pair's_order": {"agree": 1, "disagree": 0}}, "PBEsol against r²SCAN+rVV10": {"on_each_member's_sign": {"agree": 2, "disagree": 0}, "on_each_pair's_order": {"agree": 1, "disagree": 0}, "mean_difference": 32.7, "mean_absolute_difference_as_percent_of_the_mean_size": 29.0, "mean_absolute_difference_in_changes_between_members_as_percent_of_their_mean_size": 27.2}, "LDA against r²SCAN+rVV10": {"on_each_member's_sign": {"agree": 2, "disagree": 0}, "on_each_pair's_order": {"agree": 1, "disagree": 0}, "mean_difference": -6.3, "mean_absolute_difference_as_percent_of_the_mean_size": 5.6, "mean_absolute_difference_in_changes_between_members_as_percent_of_their_mean_size": 1.3}}}, {"quantity": "the gap, in eV", "methods_and_checks": ["DFT in VASP at 0 K, in small ordered cells, from structures that the learned potential PET-MAD proposed. Each functional has its own relaxations, but for the hybrids and any G₀W₀, which are on the r²SCAN+rVV10 structures. Of the checks against measurements that bear on such cells, HSE06 passed 1 and missed none, as the members' records say. A doped cell is one arrangement in one shape of cell, either of which can decide the sign of a change."], "members": [{"member": "Sb", "note": "As the cell repeats, its added Sb and Mg atoms form an endless network of sites under 4.7 Å apart. Its own record lists a doubt.", "r²SCAN+rVV10": 2.41, "PBEsol": 1.94, "LDA": 1.95, "HSE06": 3.67, "dielectric-dependent hybrid": 3.63}, {"member": "Ta", "note": "As the cell repeats, its added Ta and Mg atoms form an endless network of sites under 4.7 Å apart. Its own record lists a doubt.", "r²SCAN+rVV10": 2.44, "PBEsol": 2.08, "LDA": 2.04, "HSE06": 3.63, "dielectric-dependent hybrid": 3.44}], "agreement": {"margin": 0.02, "all methods": {"on_each_member's_sign": {"agree": 2, "disagree": 0}, "on_each_pair's_order": {"agree": 0, "disagree": 1}}, "PBEsol against r²SCAN+rVV10": {"on_each_member's_sign": {"agree": 2, "disagree": 0}, "on_each_pair's_order": {"agree": 1, "disagree": 0}, "mean_difference": -0.415, "mean_absolute_difference_as_percent_of_the_mean_size": 17.1, "mean_absolute_difference_in_changes_between_members_as_percent_of_their_mean_size": 366.7}, "LDA against r²SCAN+rVV10": {"on_each_member's_sign": {"agree": 2, "disagree": 0}, "on_each_pair's_order": {"agree": 1, "disagree": 0}, "mean_difference": -0.43, "mean_absolute_difference_as_percent_of_the_mean_size": 17.7, "mean_absolute_difference_in_changes_between_members_as_percent_of_their_mean_size": 200.0}, "HSE06 against r²SCAN+rVV10": {"on_each_member's_sign": {"agree": 2, "disagree": 0}, "on_each_pair's_order": {"agree": 0, "disagree": 1}, "mean_difference": 1.22, "mean_absolute_difference_as_percent_of_the_mean_size": 50.5, "mean_absolute_difference_in_changes_between_members_as_percent_of_their_mean_size": 233.3}, "dielectric-dependent hybrid against r²SCAN+rVV10": {"on_each_member's_sign": {"agree": 2, "disagree": 0}, "on_each_pair's_order": {"agree": 0, "disagree": 1}, "mean_difference": 1.11, "mean_absolute_difference_as_percent_of_the_mean_size": 45.8, "mean_absolute_difference_in_changes_between_members_as_percent_of_their_mean_size": 733.3}}}]}